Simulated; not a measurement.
{"series": "Ions by the loss of Et from MEt, in the gas", "what_changes": "the central atom, M", "about": "These values are gathered from the members' own records, and the series may have further members that aren't given here. A pair of members is compared in the methods that have both. The methods disagree on it if two put it in opposite orders, each by more than any stated margin, and it's otherwise too close to tell if one is within that margin. Signs are counted likewise. A percentage is null where the mean size is within the margin. Agreement between methods doesn't show that they're right.", "quantities": [{"quantity": "the threshold at 0 K of dissociative attachment, with the electron on what is lost, in eV", "methods_and_checks": ["A threshold is the least energy that an electron has to bring for the parts at rest, with no barrier or resonance calculated, and a negative one means that the step gives out energy. Single points in PySCF, in a triple-zeta basis with diffuse functions (quadruple zeta for CCSD(T)), on ωB97X-D3(BJ) structures, with a shared spin–orbit shift and, unless the value is vertical, zero-point energy. A member may never have been made. Each ion has the lowest form that any start reached. Other isomers weren't searched for, and may lie lower. Thresholds of attachment aren't checked against measurements."], "members": [{"member": "e⁻ + TiEt → Ti + C2H5⁻", "note": "The methods disagree on the spin of Ti: the quintet is lower in r²SCAN-D4, by up to 0.37 eV. The relaxed Ti is taken as the triplet in every method.", "ωB97M-V": 2.06, "PBE0-D3(BJ)": 2.59, "r²SCAN-D4": 2.95, "B2GP-PLYP-D3(BJ)": 2.08, "CCSD(T)": 1.99}, {"member": "e⁻ + ZrEt → Zr + C2H5⁻", "note": "The methods disagree on the spin of ZrEt: the quartet is lower in PBE0-D3(BJ) and r²SCAN-D4, by up to 0.14 eV. The relaxed ZrEt is taken as the doublet in every method. One determinant may give only part of the spin–orbit lowering of the free Zr, so thresholds that produce it may be too high.", "ωB97M-V": 2.58, "PBE0-D3(BJ)": 2.87, "r²SCAN-D4": 2.83, "B2GP-PLYP-D3(BJ)": 2.64, "CCSD(T)": 2.61}, {"member": "e⁻ + HfEt → Hf + C2H5⁻", "note": "One determinant may give only part of the spin–orbit lowering of the free Hf, so thresholds that produce it may be too high.", "ωB97M-V": 2.95, "PBE0-D3(BJ)": 3.09, "r²SCAN-D4": 3.05, "B2GP-PLYP-D3(BJ)": 3.07, "CCSD(T)": 2.97}, {"member": "e⁻ + TaEt → Ta + C2H5⁻", "note": "One determinant may give only part of the spin–orbit lowering of the free Ta, so thresholds that produce it may be too high.", "ωB97M-V": 2.5, "PBE0-D3(BJ)": 2.72, "r²SCAN-D4": 2.75, "B2GP-PLYP-D3(BJ)": 2.66, "CCSD(T)": 2.51}, {"member": "e⁻ + MoEt → Mo + C2H5⁻", "ωB97M-V": 2.07, "PBE0-D3(BJ)": 2.21, "r²SCAN-D4": 2.18, "B2GP-PLYP-D3(BJ)": 2.26, "CCSD(T)": 2.08}, {"member": "e⁻ + RuEt → Ru + C2H5⁻", "note": "One start of RuEt rearranged or fell apart, and ended 0.5 eV lower in the search's def2-SVP. The values are for the intact form. One determinant may give only part of the spin–orbit lowering of the free Ru, so thresholds that produce it may be too high.", "ωB97M-V": 2.39, "PBE0-D3(BJ)": 2.44, "r²SCAN-D4": 2.53, "B2GP-PLYP-D3(BJ)": 2.43, "CCSD(T)": 2.33}, {"member": "e⁻ + CuEt → Cu + C2H5⁻", "ωB97M-V": 2.44, "PBE0-D3(BJ)": 2.44, "r²SCAN-D4": 2.65, "B2GP-PLYP-D3(BJ)": 2.53, "CCSD(T)": 2.54}, {"member": "e⁻ + ZnEt → Zn + C2H5⁻", "ωB97M-V": 0.66, "PBE0-D3(BJ)": 0.86, "r²SCAN-D4": 0.92, "B2GP-PLYP-D3(BJ)": 0.76, "CCSD(T)": 0.73}, {"member": "e⁻ + BEt → B + C2H5⁻", "ωB97M-V": 4.08, "PBE0-D3(BJ)": 4.07, "r²SCAN-D4": 3.93, "B2GP-PLYP-D3(BJ)": 3.98, "CCSD(T)": 3.92}, {"member": "e⁻ + AlEt → Al + C2H5⁻", "ωB97M-V": 3.06, "PBE0-D3(BJ)": 3.02, "r²SCAN-D4": 2.92, "B2GP-PLYP-D3(BJ)": 3.04, "CCSD(T)": 2.99}, {"member": "e⁻ + GaEt → Ga + C2H5⁻", "ωB97M-V": 2.64, "PBE0-D3(BJ)": 2.71, "r²SCAN-D4": 2.65, "B2GP-PLYP-D3(BJ)": 2.74, "CCSD(T)": 2.66}, {"member": "e⁻ + InEt → In + C2H5⁻", "ωB97M-V": 2.17, "PBE0-D3(BJ)": 2.24, "r²SCAN-D4": 2.16, "B2GP-PLYP-D3(BJ)": 2.28, "CCSD(T)": 2.18}, {"member": "e⁻ + SiEt → Si + C2H5⁻", "ωB97M-V": 3.08, "PBE0-D3(BJ)": 3.16, "r²SCAN-D4": 3.06, "B2GP-PLYP-D3(BJ)": 3.07, "CCSD(T)": 3.0}, {"member": "e⁻ + GeEt → Ge + C2H5⁻", "note": "One determinant may give only part of the spin–orbit lowering of the free Ge, so thresholds that produce it may be too high.", "ωB97M-V": 2.67, "PBE0-D3(BJ)": 2.79, "r²SCAN-D4": 2.74, "B2GP-PLYP-D3(BJ)": 2.76, "CCSD(T)": 2.64}, {"member": "e⁻ + SnEt → Sn + C2H5⁻", "note": "One determinant may give only part of the spin–orbit lowering of the free Sn, so thresholds that produce it may be too high.", "ωB97M-V": 2.28, "PBE0-D3(BJ)": 2.39, "r²SCAN-D4": 2.31, "B2GP-PLYP-D3(BJ)": 2.37, "CCSD(T)": 2.26}, {"member": "e⁻ + PEt → P + C2H5⁻", "ωB97M-V": 2.89, "PBE0-D3(BJ)": 3.04, "r²SCAN-D4": 2.95, "B2GP-PLYP-D3(BJ)": 2.88, "CCSD(T)": 2.73}, {"member": "e⁻ + AsEt → As + C2H5⁻", "ωB97M-V": 2.5, "PBE0-D3(BJ)": 2.65, "r²SCAN-D4": 2.61, "B2GP-PLYP-D3(BJ)": 2.54, "CCSD(T)": 2.37}, {"member": "e⁻ + SbEt → Sb + C2H5⁻", "ωB97M-V": 2.19, "PBE0-D3(BJ)": 2.32, "r²SCAN-D4": 2.24, "B2GP-PLYP-D3(BJ)": 2.22, "CCSD(T)": 2.06}], "agreement": {"margin": 0.05, "all methods": {"on_each_member's_sign": {"agree": 18, "disagree": 0}, "on_each_pair's_order": {"agree": 117, "disagree": 17, "too_close_to_tell": 19}}, "PBE0-D3(BJ) against ωB97M-V": {"on_each_member's_sign": {"agree": 18, "disagree": 0}, "on_each_pair's_order": {"agree": 133, "disagree": 8, "too_close_to_tell": 12}, "mean_difference": 0.133, "mean_absolute_difference_as_percent_of_the_mean_size": 5.5, "mean_absolute_difference_in_changes_between_members_as_percent_of_their_mean_size": 19.3}, "r²SCAN-D4 against ωB97M-V": {"on_each_member's_sign": {"agree": 18, "disagree": 0}, "on_each_pair's_order": {"agree": 124, "disagree": 14, "too_close_to_tell": 15}, "mean_difference": 0.123, "mean_absolute_difference_as_percent_of_the_mean_size": 6.3, "mean_absolute_difference_in_changes_between_members_as_percent_of_their_mean_size": 31.3}, "B2GP-PLYP-D3(BJ) against ωB97M-V": {"on_each_member's_sign": {"agree": 18, "disagree": 0}, "on_each_pair's_order": {"agree": 141, "disagree": 0, "too_close_to_tell": 12}, "mean_difference": 0.0611, "mean_absolute_difference_as_percent_of_the_mean_size": 3.1, "mean_absolute_difference_in_changes_between_members_as_percent_of_their_mean_size": 11.6}, "CCSD(T) against ωB97M-V": {"on_each_member's_sign": {"agree": 18, "disagree": 0}, "on_each_pair's_order": {"agree": 139, "disagree": 1, "too_close_to_tell": 13}, "mean_difference": -0.0356, "mean_absolute_difference_as_percent_of_the_mean_size": 2.6, "mean_absolute_difference_in_changes_between_members_as_percent_of_their_mean_size": 13.0}}}, {"quantity": "the threshold at 0 K of dissociative ionisation, in eV", "methods_and_checks": ["A threshold is the least energy that an electron has to bring for the parts at rest, with no barrier or resonance calculated, and a negative one means that the step gives out energy. Single points in PySCF, in a triple-zeta basis with diffuse functions (quadruple zeta for CCSD(T)), on ωB97X-D3(BJ) structures, with a shared spin–orbit shift and, unless the value is vertical, zero-point energy. A member may never have been made. Each ion has the lowest form that any start reached. Other isomers weren't searched for, and may lie lower. The check that follows covers only the members that are marked as within it. On 16 measured thresholds of dissociative ionisation (of halomethanes, three hydrides and three carbonyls), ωB97M-V is off by a mean of 0.25 eV (2.1%), which passes the limit of 3% that was set beforehand, as do its trends."], "members": [{"member": "e⁻ + TiEt → Ti⁺ + C2H5 + 2 e⁻", "note": "ωB97M-V is 0.44 eV from CCSD(T) for this value, so the main value is unsure.", "ωB97M-V": 8.41, "PBE0-D3(BJ)": 8.62, "r²SCAN-D4": 8.62, "B2GP-PLYP-D3(BJ)": 8.56, "CCSD(T)": 8.85}, {"member": "e⁻ + ZrEt → Zr⁺ + C2H5 + 2 e⁻", "note": "The methods disagree on the spin of ZrEt: the quartet is lower in PBE0-D3(BJ) and r²SCAN-D4, by up to 0.14 eV. The relaxed ZrEt is taken as the doublet in every method. One determinant may give only part of the spin–orbit lowering of the free Zr⁺, so thresholds that produce it may be too high.", "ωB97M-V": 8.89, "PBE0-D3(BJ)": 8.8, "r²SCAN-D4": 8.74, "B2GP-PLYP-D3(BJ)": 8.82, "CCSD(T)": 9.01}, {"member": "e⁻ + HfEt → Hf⁺ + C2H5 + 2 e⁻", "note": "In ωB97M-V, Hf⁺ is a mixture of spins (⟨S²⟩ is 0.91, against 0.75 for a pure doublet), and no energy is corrected for that. One determinant may give only part of the spin–orbit lowering of the free Hf⁺, so thresholds that produce it may be too high.", "ωB97M-V": 9.16, "PBE0-D3(BJ)": 9.27, "r²SCAN-D4": 9.16, "B2GP-PLYP-D3(BJ)": 9.22, "CCSD(T)": 9.18}, {"member": "e⁻ + TaEt → Ta⁺ + C2H5 + 2 e⁻", "note": "One determinant may give only part of the spin–orbit lowering of the free Ta⁺, so thresholds that produce it may be too high.", "ωB97M-V": 9.97, "PBE0-D3(BJ)": 9.73, "r²SCAN-D4": 9.56, "B2GP-PLYP-D3(BJ)": 9.94, "CCSD(T)": 9.92}, {"member": "e⁻ + MoEt → Mo⁺ + C2H5 + 2 e⁻", "ωB97M-V": 8.74, "PBE0-D3(BJ)": 9.01, "r²SCAN-D4": 9.21, "B2GP-PLYP-D3(BJ)": 8.89, "CCSD(T)": 8.94}, {"member": "e⁻ + RuEt → Ru⁺ + C2H5 + 2 e⁻", "note": "One start of RuEt rearranged or fell apart, and ended 0.5 eV lower in the search's def2-SVP. The values are for the intact form. One determinant may give only part of the spin–orbit lowering of the free Ru⁺, so thresholds that produce it may be too high.", "ωB97M-V": 9.03, "PBE0-D3(BJ)": 9.36, "r²SCAN-D4": 9.6, "B2GP-PLYP-D3(BJ)": 9.24, "CCSD(T)": 9.32}, {"member": "e⁻ + CuEt → Cu⁺ + C2H5 + 2 e⁻", "ωB97M-V": 9.89, "PBE0-D3(BJ)": 10.04, "r²SCAN-D4": 10.48, "B2GP-PLYP-D3(BJ)": 10.02, "CCSD(T)": 10.06}, {"member": "e⁻ + ZnEt → Zn⁺ + C2H5 + 2 e⁻", "ωB97M-V": 9.85, "PBE0-D3(BJ)": 9.77, "r²SCAN-D4": 9.9, "B2GP-PLYP-D3(BJ)": 9.71, "CCSD(T)": 9.89}, {"member": "e⁻ + BEt → B⁺ + C2H5 + 2 e⁻", "ωB97M-V": 12.08, "PBE0-D3(BJ)": 12.33, "r²SCAN-D4": 12.25, "B2GP-PLYP-D3(BJ)": 12.1, "CCSD(T)": 11.93}, {"member": "e⁻ + AlEt → Al⁺ + C2H5 + 2 e⁻", "ωB97M-V": 8.48, "PBE0-D3(BJ)": 8.72, "r²SCAN-D4": 8.65, "B2GP-PLYP-D3(BJ)": 8.58, "CCSD(T)": 8.74}, {"member": "e⁻ + GaEt → Ga⁺ + C2H5 + 2 e⁻", "ωB97M-V": 8.31, "PBE0-D3(BJ)": 8.36, "r²SCAN-D4": 8.37, "B2GP-PLYP-D3(BJ)": 8.35, "CCSD(T)": 8.41}, {"member": "e⁻ + InEt → In⁺ + C2H5 + 2 e⁻", "ωB97M-V": 7.69, "PBE0-D3(BJ)": 7.67, "r²SCAN-D4": 7.63, "B2GP-PLYP-D3(BJ)": 7.67, "CCSD(T)": 7.71}, {"member": "e⁻ + SiEt → Si⁺ + C2H5 + 2 e⁻", "ωB97M-V": 10.73, "PBE0-D3(BJ)": 10.96, "r²SCAN-D4": 10.91, "B2GP-PLYP-D3(BJ)": 10.73, "CCSD(T)": 10.89}, {"member": "e⁻ + GeEt → Ge⁺ + C2H5 + 2 e⁻", "ωB97M-V": 10.08, "PBE0-D3(BJ)": 10.23, "r²SCAN-D4": 10.25, "B2GP-PLYP-D3(BJ)": 10.14, "CCSD(T)": 10.21}, {"member": "e⁻ + SnEt → Sn⁺ + C2H5 + 2 e⁻", "ωB97M-V": 9.08, "PBE0-D3(BJ)": 9.15, "r²SCAN-D4": 9.13, "B2GP-PLYP-D3(BJ)": 9.09, "CCSD(T)": 9.17}, {"member": "e⁻ + PEt → P⁺ + C2H5 + 2 e⁻", "ωB97M-V": 12.89, "PBE0-D3(BJ)": 13.17, "r²SCAN-D4": 13.13, "B2GP-PLYP-D3(BJ)": 12.88, "CCSD(T)": 13.0}, {"member": "e⁻ + AsEt → As⁺ + C2H5 + 2 e⁻", "note": "One determinant may give only part of the spin–orbit lowering of the free As⁺, so thresholds that produce it may be too high.", "ωB97M-V": 11.87, "PBE0-D3(BJ)": 12.09, "r²SCAN-D4": 12.14, "B2GP-PLYP-D3(BJ)": 11.88, "CCSD(T)": 11.94}, {"member": "e⁻ + SbEt → Sb⁺ + C2H5 + 2 e⁻", "note": "One determinant may give only part of the spin–orbit lowering of the free Sb⁺, so thresholds that produce it may be too high.", "ωB97M-V": 10.52, "PBE0-D3(BJ)": 10.67, "r²SCAN-D4": 10.67, "B2GP-PLYP-D3(BJ)": 10.49, "CCSD(T)": 10.54}], "agreement": {"margin": 0.05, "all methods": {"on_each_member's_sign": {"agree": 18, "disagree": 0}, "on_each_pair's_order": {"agree": 140, "disagree": 7, "too_close_to_tell": 6}}, "PBE0-D3(BJ) against ωB97M-V": {"on_each_member's_sign": {"agree": 18, "disagree": 0}, "on_each_pair's_order": {"agree": 147, "disagree": 3, "too_close_to_tell": 3}, "mean_difference": 0.127, "mean_absolute_difference_as_percent_of_the_mean_size": 1.8, "mean_absolute_difference_in_changes_between_members_as_percent_of_their_mean_size": 10.7}, "r²SCAN-D4 against ωB97M-V": {"on_each_member's_sign": {"agree": 18, "disagree": 0}, "on_each_pair's_order": {"agree": 141, "disagree": 6, "too_close_to_tell": 6}, "mean_difference": 0.152, "mean_absolute_difference_as_percent_of_the_mean_size": 2.3, "mean_absolute_difference_in_changes_between_members_as_percent_of_their_mean_size": 16.7}, "B2GP-PLYP-D3(BJ) against ωB97M-V": {"on_each_member's_sign": {"agree": 18, "disagree": 0}, "on_each_pair's_order": {"agree": 147, "disagree": 2, "too_close_to_tell": 4}, "mean_difference": 0.0356, "mean_absolute_difference_as_percent_of_the_mean_size": 0.7, "mean_absolute_difference_in_changes_between_members_as_percent_of_their_mean_size": 6.2}, "CCSD(T) against ωB97M-V": {"on_each_member's_sign": {"agree": 18, "disagree": 0}, "on_each_pair's_order": {"agree": 145, "disagree": 3, "too_close_to_tell": 5}, "mean_difference": 0.113, "mean_absolute_difference_as_percent_of_the_mean_size": 1.4, "mean_absolute_difference_in_changes_between_members_as_percent_of_their_mean_size": 9.2}}}, {"quantity": "the threshold at 0 K of dissociative attachment, with the electron on what remains, in eV", "methods_and_checks": ["A threshold is the least energy that an electron has to bring for the parts at rest, with no barrier or resonance calculated, and a negative one means that the step gives out energy. Single points in PySCF, in a triple-zeta basis with diffuse functions (quadruple zeta for CCSD(T)), on ωB97X-D3(BJ) structures, with a shared spin–orbit shift and, unless the value is vertical, zero-point energy. A member may never have been made. Each ion has the lowest form that any start reached. Other isomers weren't searched for, and may lie lower. Thresholds of attachment aren't checked against measurements."], "members": [{"member": "e⁻ + TiEt → Ti⁻ + C2H5", "ωB97M-V": 1.75, "PBE0-D3(BJ)": 1.81, "r²SCAN-D4": 1.68, "B2GP-PLYP-D3(BJ)": 1.85, "CCSD(T)": 1.86}, {"member": "e⁻ + ZrEt → Zr⁻ + C2H5", "note": "The methods disagree on the spin of ZrEt: the quartet is lower in PBE0-D3(BJ) and r²SCAN-D4, by up to 0.14 eV. The relaxed ZrEt is taken as the doublet in every method. One determinant may give only part of the spin–orbit lowering of the free Zr⁻, so thresholds that produce it may be too high.", "ωB97M-V": 2.04, "PBE0-D3(BJ)": 1.87, "r²SCAN-D4": 1.72, "B2GP-PLYP-D3(BJ)": 2.11, "CCSD(T)": 2.08}, {"member": "e⁻ + TaEt → Ta⁻ + C2H5", "note": "One determinant may give only part of the spin–orbit lowering of the free Ta⁻, so thresholds that produce it may be too high.", "ωB97M-V": 2.48, "PBE0-D3(BJ)": 2.19, "r²SCAN-D4": 2.09, "B2GP-PLYP-D3(BJ)": 2.53, "CCSD(T)": 2.3}, {"member": "e⁻ + MoEt → Mo⁻ + C2H5", "ωB97M-V": 1.21, "PBE0-D3(BJ)": 1.47, "r²SCAN-D4": 1.41, "B2GP-PLYP-D3(BJ)": 1.35, "CCSD(T)": 1.15}, {"member": "e⁻ + RuEt → Ru⁻ + C2H5", "note": "One start of RuEt rearranged or fell apart, and ended 0.5 eV lower in the search's def2-SVP. The values are for the intact form. One determinant may give only part of the spin–orbit lowering of the free Ru⁻, so thresholds that produce it may be too high.", "ωB97M-V": 1.2, "PBE0-D3(BJ)": 1.28, "r²SCAN-D4": 1.25, "B2GP-PLYP-D3(BJ)": 1.23, "CCSD(T)": 1.08}, {"member": "e⁻ + CuEt → Cu⁻ + C2H5", "ωB97M-V": 1.1, "PBE0-D3(BJ)": 0.96, "r²SCAN-D4": 0.97, "B2GP-PLYP-D3(BJ)": 1.13, "CCSD(T)": 1.09}, {"member": "e⁻ + BEt → B⁻ + C2H5", "ωB97M-V": 3.51, "PBE0-D3(BJ)": 3.22, "r²SCAN-D4": 2.91, "B2GP-PLYP-D3(BJ)": 3.41, "CCSD(T)": 3.44}, {"member": "e⁻ + AlEt → Al⁻ + C2H5", "ωB97M-V": 2.5, "PBE0-D3(BJ)": 2.13, "r²SCAN-D4": 1.9, "B2GP-PLYP-D3(BJ)": 2.4, "CCSD(T)": 2.34}, {"member": "e⁻ + GaEt → Ga⁻ + C2H5", "note": "One determinant may give only part of the spin–orbit lowering of the free Ga⁻, so thresholds that produce it may be too high.", "ωB97M-V": 2.22, "PBE0-D3(BJ)": 1.99, "r²SCAN-D4": 1.79, "B2GP-PLYP-D3(BJ)": 2.23, "CCSD(T)": 2.18}, {"member": "e⁻ + InEt → In⁻ + C2H5", "note": "One determinant may give only part of the spin–orbit lowering of the free In⁻, so thresholds that produce it may be too high.", "ωB97M-V": 1.69, "PBE0-D3(BJ)": 1.48, "r²SCAN-D4": 1.27, "B2GP-PLYP-D3(BJ)": 1.7, "CCSD(T)": 1.65}, {"member": "e⁻ + SiEt → Si⁻ + C2H5", "ωB97M-V": 1.56, "PBE0-D3(BJ)": 1.32, "r²SCAN-D4": 1.09, "B2GP-PLYP-D3(BJ)": 1.48, "CCSD(T)": 1.37}, {"member": "e⁻ + GeEt → Ge⁻ + C2H5", "ωB97M-V": 1.27, "PBE0-D3(BJ)": 1.09, "r²SCAN-D4": 0.86, "B2GP-PLYP-D3(BJ)": 1.26, "CCSD(T)": 1.14}, {"member": "e⁻ + SnEt → Sn⁻ + C2H5", "ωB97M-V": 0.93, "PBE0-D3(BJ)": 0.75, "r²SCAN-D4": 0.52, "B2GP-PLYP-D3(BJ)": 0.91, "CCSD(T)": 0.8}, {"member": "e⁻ + PEt → P⁻ + C2H5", "ωB97M-V": 1.86, "PBE0-D3(BJ)": 1.89, "r²SCAN-D4": 1.75, "B2GP-PLYP-D3(BJ)": 1.88, "CCSD(T)": 1.83}, {"member": "e⁻ + AsEt → As⁻ + C2H5", "ωB97M-V": 1.46, "PBE0-D3(BJ)": 1.48, "r²SCAN-D4": 1.32, "B2GP-PLYP-D3(BJ)": 1.49, "CCSD(T)": 1.43}, {"member": "e⁻ + SbEt → Sb⁻ + C2H5", "ωB97M-V": 0.87, "PBE0-D3(BJ)": 0.88, "r²SCAN-D4": 0.72, "B2GP-PLYP-D3(BJ)": 0.92, "CCSD(T)": 0.85}], "agreement": {"margin": 0.05, "all methods": {"on_each_member's_sign": {"agree": 16, "disagree": 0}, "on_each_pair's_order": {"agree": 102, "disagree": 9, "too_close_to_tell": 9}}, "PBE0-D3(BJ) against ωB97M-V": {"on_each_member's_sign": {"agree": 16, "disagree": 0}, "on_each_pair's_order": {"agree": 108, "disagree": 5, "too_close_to_tell": 7}, "mean_difference": -0.115, "mean_absolute_difference_as_percent_of_the_mean_size": 10.0, "mean_absolute_difference_in_changes_between_members_as_percent_of_their_mean_size": 25.0}, "r²SCAN-D4 against ωB97M-V": {"on_each_member's_sign": {"agree": 16, "disagree": 0}, "on_each_pair's_order": {"agree": 104, "disagree": 9, "too_close_to_tell": 7}, "mean_difference": -0.275, "mean_absolute_difference_as_percent_of_the_mean_size": 17.7, "mean_absolute_difference_in_changes_between_members_as_percent_of_their_mean_size": 34.0}, "B2GP-PLYP-D3(BJ) against ωB97M-V": {"on_each_member's_sign": {"agree": 16, "disagree": 0}, "on_each_pair's_order": {"agree": 113, "disagree": 1, "too_close_to_tell": 6}, "mean_difference": 0.0144, "mean_absolute_difference_as_percent_of_the_mean_size": 3.1, "mean_absolute_difference_in_changes_between_members_as_percent_of_their_mean_size": 9.6}, "CCSD(T) against ωB97M-V": {"on_each_member's_sign": {"agree": 16, "disagree": 0}, "on_each_pair's_order": {"agree": 112, "disagree": 1, "too_close_to_tell": 7}, "mean_difference": -0.0663, "mean_absolute_difference_as_percent_of_the_mean_size": 4.9, "mean_absolute_difference_in_changes_between_members_as_percent_of_their_mean_size": 12.0}}}]}